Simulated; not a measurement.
{"formula": "Sr2AuGa2", "space_group": "C2/m", "property": "Mössbauer parameters", "of": {"nucleus": "197Au"}, "method": {"name": "r²SCAN", "program": "dft", "known_error": "Those of linear gold(I) were 11 to 38% too small, and those of square-planar gold(III) up to 1.9 mm/s off, most of all where the measured one is near zero."}, "notes": ["Spin–orbit coupling is left out, which can move the gradients at and beside Au. In our tests it moved some heavy elements' by next to nothing, and Bi's in Bi₂Se₃ by over half.", "The line was fitted to shifts from −1.47 to +2.45 mm/s, so one outside that range may be further off."], "values": {"sites": {"Au": {"isomer_shift_mm_per_s": null, "quadrupole_splitting_mm_per_s": 3.9, "Vzz_1e21_V_per_m2": 36.2, "asymmetry": 0.31, "Vzz_axis": "at 88° to its shortest bond (to Ga)"}}}, "structure": {"cell": {"a": 11.552, "b": 4.58, "c": 11.585, "beta": 115.65}, "sites": [["Sr", "4i", 0.0971, 0, 0.3883], ["Sr", "4i", 0.2928, 0, 0.8511], ["Au", "4i", 0.4296, 0, 0.1799], ["Ga", "4i", 0.044, 0, 0.921], ["Ga", "4i", 0.3948, 0, 0.3934]], "relaxed_in": "r²SCAN", "starting_structure": "a calculated one from the Alexandria database"}, "ground_state": {"method": "r²SCAN", "program": "dft", "energy_above_hull_meV_per_atom": 82, "magnetic_order": "none"}, "notes_on_the_results": {"notes": ["The parameters are for atoms at rest. Velocities are for the γ ray of 77.3 keV. The splitting has the sign of eQVzz, for the ground level's tabulated quadrupole moment Q of +547 mb (Stone, IAEA, INDC(NDS)-0833, 2021).", "At Au the isomer shift comes out as +5.08 mm/s.", "By Löwdin's projections in the DFT code, Au's d orbitals hold 9.62 electrons, and dxy + dx²−y² − (dxz + dyz)/2 − dz² is −0.06, with z along the axis of Vzz. These counts move charge from anions to cations, so they compare only between sites with like neighbours, and to about 0.03 electron. A positive imbalance makes Vzz more positive, but uneven p orbitals, which aren't counted, often outweigh it.", "The isomer shift is against a source in Pt, from the density at the nucleus by a straight line that is fitted to the measured shifts of 12 sites. It misses those by nearly a fifth of their range, so the shift isn't given as a value."]}, "run_times": {"this_property": ["r²SCAN single point with electric field gradients (10 atoms, 1,512 k-points): 74 s on 16 vCPUs (Intel Xeon).", "r²SCAN single point with electric field gradients on a coarser k-mesh as a check (10 atoms, 800 k-points): 3.3 min on 4 vCPUs (Intel Xeon).", "r²SCAN single point (10 atoms, 384 k-points): 20 s on 16 vCPUs (AMD EPYC).", "Together these used 38 vCPU-minutes."]}}